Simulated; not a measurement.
{"material": "amorphous SiO₂/largely crystalline HfO₂ with an oxide layer of 50% Ba and 50% Mg", "family": "dipole layers between amorphous silica and largely crystalline hafnia", "design": {"dopant": "Ba", "codopant": "Mg", "share": 50}, "added_cations_1e14_per_cm2": {"Ba": 3.63, "Mg": 3.63}, "method": "Learned potentials made this structure. NEP89 quenched the two films, and PET-MAD relaxed them, and then, with every mass set to 25 u, melted the middle of the stack at 5000 K, held it at 3200 K for 4.5 ps, cooled it to 1400 K in 9 ps and then to 100 K, and relaxed it. r²SCAN at 500 eV (PAW, Γ point, dipole correction) then relaxed it for up to 12 steps, towards 0.12 eV/Å. Atoms tagged 0 stayed where the potentials put them, and those tagged 2 moved as one body. The undoped stacks' and crystalline oxides' values were calculated beforehand in the DFT code, with the same PAW files. A threshold shift is the vacuum step of a blank, which is the same stack with a layer of HfO₂, less this stack's.", "check_against_measurements": "This method missed its check: for six elements, differences between mean shifts were 0.32 V off, where 0.25 was allowed and predicting no change gives 0.44. That supports a large change's direction, and not its size. The other quantities are unchecked. No measured shift was compared for Ba.", "limits": "There is no silicon channel, gate metal or fixed charge, and the layer was put at the interface by hand. The potentials have no explicit long-range electrostatics. PET-MAD's energies favour large dipoles more than r²SCAN's do, so it probably exaggerates differences between layers. The slab's free faces can set its gap. The melt's height is fixed by an assumed volume for each oxide, which the added thickness mostly repeats.", "note": "This is one small glass. Its step scatters from glass to glass by 0.6 to 1.2 V, depending on the layer, so only the mean of many is a prediction. A state's shares are as the DFT code divides it among the atoms, and another division would give other shares.", "zero_of_the_shifts": "The blank only adds HfO₂ to HfO₂, which should shift nothing, yet its vacuum step lies 0.26 ± 0.05 V from that of the stack with no layer, for an unknown cause. So the zero of these shifts is unsure by about that much, and those from the blank were mostly more negative than the measured ones.", "threshold_shift_of_all_cells_V": {"mean": -0.983, "standard_error": 0.074, "cells": 128, "mean_from_the_stack_with_no_layer": -0.718}, "r2SCAN": {"vacuum_step_hafnia_less_silica_eV": -1.591, "slab_gap_eV": 3.442, "highest_filled_state_shares": {"O": 0.94, "Si": 0.04, "Hf": 0.0, "Mg": 0.0, "Ba": 0.02}, "lowest_empty_state_shares": {"O": 0.4, "Si": 0.0, "Hf": 0.6, "Mg": 0.0, "Ba": 0.0}, "threshold_shift_V": -0.001, "largest_force_left_eV_per_angstrom": 0.102, "dopants": {"Ba": {"effective_coordination_number": 5.16, "oxygen_bond_angstrom": 2.717, "share_of_its_oxygens_on_Si": 0.63, "share_of_its_oxygens_on_Hf": 0.53}, "Mg": {"effective_coordination_number": 4.92, "oxygen_bond_angstrom": 2.045, "share_of_its_oxygens_on_Si": 0.18, "share_of_its_oxygens_on_Hf": 0.82}}, "Si_O_Si_bridges": 43, "oxygens_on_one_Si": 10, "O_O_bonds": 0}, "structure_from_the_learned_potentials": {"cell_angstrom": [10.5, 10.5, 29.0], "elements": "O O O Si O Si O Si O O O Si Si O Si O Si O O Si O O O Si Si O O O Si Si O Si O Si O Si O Si O Si O O Si O Si O O O O Si O O O O O O O O O O Si O Si O Si O O O O O Si O O O O O Hf O Hf Hf Hf Hf O O O O Hf O O Hf O O Hf O O Hf O O Hf O O O Hf O O O O Hf O Hf Hf O O O Hf O Hf O Hf O Hf O O Hf O O O O O O O O O O Hf Hf O Hf O Hf O O Hf O Mg Mg Ba O Ba O O Mg Ba O O O Ba O O Mg", "tags": "0001011001011100000101101101110001101010100110110100101011000011010100011111211122112121222222122211211121212212221112121112222121121121221221121111111111111111", "positions_angstrom": [[5.747, 2.725, 7.78], [1.735, 3.892, 5.811], [0.318, 4.396, 7.958], [6.389, 2.914, 9.314], [6.294, 5.914, 7.64], [4.52, 3.553, 11.863], [1.314, 3.538, 10.183], [0.259, 4.372, 6.33], [9.318, 0.576, 5.549], [9.376, 7.277, 12.386], [5.131, 6.697, 5.544], [1.21, 10.436, 15.353], [0.792, 4.814, 9.458], [1.156, 4.393, 13.473], [8.843, 1.992, 6.21], [10.344, 5.91, 5.927], [7.461, 5.685, 8.742], [9.013, 8.357, 6.189], [1.593, 8.544, 7.913], [6.875, 8.228, 10.61], [6.5, 4.325, 5.589], [5.48, 8.824, 10.078], [0.014, 0.099, 14.198], [5.953, 2.95, 6.191], [1.642, 7.762, 9.335], [5.488, 4.159, 13.029], [3.918, 0.04, 8.776], [10.144, 5.526, 10.497], [0.061, 6.837, 11.362], [4.18, 8.942, 9.133], [9.634, 3.344, 5.72], [9.035, 6.769, 6.391], [1.346, 0.962, 8.582], [2.295, 5.353, 12.86], [3.892, 2.142, 12.229], [6.416, 5.857, 6.01], [0.368, 8.058, 10.311], [2.049, 9.017, 6.431], [7.163, 1.602, 10.019], [10.226, 0.905, 8.613], [7.216, 6.771, 9.965], [4.352, 7.884, 7.883], [3.193, 3.701, 6.539], [1.758, 6.158, 9.176], [8.081, 7.754, 13.245], [0.735, 9.336, 5.573], [2.958, 8.404, 10.058], [7.79, 6.632, 14.354], [9.304, 1.963, 7.779], [8.241, 0.572, 10.72], [8.743, 6.346, 7.964], [9.842, 10.011, 7.886], [3.196, 5.976, 14.1], [4.4, 3.028, 5.626], [7.896, 9.501, 10.445], [3.531, 5.275, 7.02], [5.321, 3.474, 10.383], [3.303, 4.696, 11.765], [7.236, 1.981, 5.875], [2.794, 10.474, 6.538], [9.833, 9.723, 6.286], [7.792, 6.409, 5.436], [8.895, 0.217, 13.864], [8.531, 0.782, 12.331], [3.943, 6.858, 6.646], [9.732, 0.907, 10.147], [7.516, 4.09, 9.059], [1.443, 6.652, 12.229], [2.828, 7.73, 5.833], [3.059, 2.506, 7.661], [2.815, 0.906, 7.891], [6.794, 7.958, 12.235], [7.396, 2.592, 17.735], [3.715, 8.141, 17.838], [5.788, 7.927, 16.076], [3.657, 0.137, 17.587], [0.394, 5.562, 23.134], [0.239, 8.28, 17.925], [8.894, 4.009, 18.105], [0.323, 1.58, 19.396], [2.144, 8.226, 22.029], [7.392, 5.563, 23.134], [0.32, 3.122, 17.986], [0.838, 0.34, 16.901], [7.394, 6.815, 21.55], [7.301, 10.422, 17.606], [9.143, 8.226, 22.032], [5.674, 2.611, 19.909], [7.391, 4.091, 21.746], [5.64, 2.975, 22.036], [0.392, 9.341, 21.746], [9.141, 4.415, 23.561], [7.394, 0.31, 23.14], [7.391, 1.564, 21.558], [1.925, 0.229, 19.431], [0.393, 0.309, 23.14], [5.647, 9.663, 23.561], [2.143, 4.412, 23.563], [2.378, 3.927, 18.048], [9.346, 5.537, 19.377], [7.395, 9.344, 21.743], [5.555, 0.059, 19.39], [7.564, 6.734, 19.485], [5.679, 7.626, 19.802], [5.638, 1.607, 23.512], [8.882, 5.035, 16.369], [2.141, 6.855, 23.501], [0.33, 6.92, 19.404], [5.642, 6.858, 23.504], [3.891, 5.562, 23.132], [7.113, 6.394, 16.3], [3.889, 4.089, 21.744], [9.141, 9.661, 23.564], [9.144, 1.605, 23.512], [3.84, 1.651, 16.026], [9.117, 8.059, 19.96], [5.48, 9.431, 17.402], [2.14, 1.602, 23.514], [1.996, 9.353, 17.909], [5.64, 4.417, 23.558], [3.937, 1.264, 19.46], [4.031, 5.061, 18.68], [2.2, 2.797, 19.848], [2.14, 2.972, 22.039], [0.392, 6.814, 21.548], [3.893, 6.815, 21.548], [2.145, 9.66, 23.559], [4.052, 2.546, 17.922], [9.145, 6.856, 23.506], [9.259, 0.358, 19.27], [1.49, 5.744, 18.226], [0.392, 1.562, 21.557], [2.126, 7.923, 19.884], [7.769, 7.713, 17.767], [9.141, 2.974, 22.037], [3.863, 6.874, 19.364], [3.89, 1.563, 21.556], [5.645, 8.226, 22.029], [7.042, 5.193, 18.369], [3.895, 0.31, 23.139], [3.897, 9.342, 21.745], [9.04, 2.777, 19.906], [7.32, 1.278, 19.339], [0.393, 4.089, 21.746], [4.437, 4.433, 14.827], [5.603, 3.901, 17.969], [4.174, 8.478, 14.146], [2.801, 3.648, 16.104], [0.789, 6.093, 15.527], [1.819, 8.925, 15.616], [8.244, 1.298, 14.824], [6.867, 1.3, 16.137], [7.698, 3.782, 13.945], [2.44, 0.837, 14.775], [5.412, 2.578, 15.404], [8.346, 9.186, 13.962], [1.453, 2.087, 12.111], [5.765, 5.049, 16.102], [5.279, 0.053, 15.772], [8.951, 9.264, 18.189]]}, "structure_after_r2SCAN": {"cell_angstrom": [10.5, 10.5, 29.0], "elements": "O O O Si O Si O Si O O O Si Si O Si O Si O O Si O O O Si Si O O O Si Si O Si O Si O Si O Si O Si O O Si O Si O O O O Si O O O O O O O O O O Si O Si O Si O O O O O Si O O O O O Hf O Hf Hf Hf Hf O O O O Hf O O Hf O O Hf O O Hf O O Hf O O O Hf O O O O Hf O Hf Hf O O O Hf O Hf O Hf O Hf O O Hf O O O O O O O O O O Hf Hf O Hf O Hf O O Hf O Mg Mg Ba O Ba O O Mg Ba O O O Ba O O Mg", "tags": "0001011001011100000101101101110001101010100110110100101011000011010100011111211122112121222222122211211121212212221112121112222121121121221221121111111111111111", "positions_angstrom": [[5.747, 2.725, 7.78], [1.735, 3.892, 5.811], [0.318, 4.396, 7.958], [6.378, 2.921, 9.286], [6.294, 5.914, 7.64], [4.384, 3.645, 11.697], [1.236, 3.528, 10.174], [0.259, 4.372, 6.33], [9.318, 0.576, 5.549], [9.278, 7.352, 12.243], [5.131, 6.697, 5.544], [1.098, 10.154, 14.992], [0.759, 4.818, 9.452], [0.992, 4.265, 13.148], [8.843, 1.992, 6.21], [10.344, 5.91, 5.927], [7.461, 5.685, 8.742], [9.013, 8.357, 6.189], [1.593, 8.544, 7.913], [6.833, 8.212, 10.542], [6.5, 4.325, 5.589], [5.435, 8.815, 10.062], [-0.08, -0.12, 13.848], [5.953, 2.95, 6.191], [1.621, 7.76, 9.326], [5.342, 4.255, 12.851], [3.918, 0.04, 8.776], [10.068, 5.56, 10.401], [-0.03, 6.869, 11.27], [4.149, 8.94, 9.119], [9.634, 3.344, 5.72], [9.035, 6.769, 6.391], [1.346, 0.962, 8.582], [2.144, 5.264, 12.655], [3.717, 2.282, 12.167], [6.416, 5.857, 6.01], [0.327, 8.095, 10.249], [2.049, 9.017, 6.431], [7.121, 1.586, 9.962], [10.226, 0.905, 8.613], [7.182, 6.741, 9.962], [4.352, 7.884, 7.883], [3.193, 3.701, 6.539], [1.738, 6.16, 9.186], [7.973, 7.668, 13.146], [0.735, 9.336, 5.573], [2.931, 8.407, 10.058], [7.746, 6.42, 14.106], [9.304, 1.963, 7.779], [8.171, 0.507, 10.613], [8.743, 6.346, 7.964], [9.842, 10.011, 7.886], [2.99, 5.771, 13.968], [4.4, 3.028, 5.626], [7.866, 9.448, 10.267], [3.531, 5.275, 7.02], [5.258, 3.465, 10.288], [3.226, 4.834, 11.509], [7.236, 1.981, 5.875], [2.794, 10.474, 6.538], [9.833, 9.723, 6.286], [7.792, 6.409, 5.436], [8.798, 0.052, 13.714], [8.33, 0.639, 12.232], [3.943, 6.858, 6.646], [9.687, 0.882, 10.132], [7.516, 4.09, 9.059], [1.319, 6.649, 12.171], [2.828, 7.73, 5.833], [3.059, 2.506, 7.661], [2.815, 0.906, 7.891], [6.699, 7.975, 12.161], [7.192, 2.241, 17.357], [3.55, 7.794, 17.412], [5.603, 7.587, 15.641], [3.494, -0.213, 17.134], [0.207, 5.182, 22.688], [0.063, 7.935, 17.472], [8.707, 3.642, 17.683], [0.156, 1.221, 18.933], [1.958, 7.847, 21.583], [7.206, 5.183, 22.688], [0.137, 2.781, 17.552], [0.723, 0.078, 16.527], [7.208, 6.436, 21.104], [7.13, 10.064, 17.215], [8.956, 7.846, 21.586], [5.486, 2.261, 19.48], [7.205, 3.712, 21.3], [5.454, 2.596, 21.59], [0.206, 8.962, 21.3], [8.955, 4.035, 23.115], [7.208, -0.069, 22.694], [7.204, 1.185, 21.112], [1.767, -0.127, 19.016], [0.207, -0.07, 22.694], [5.461, 9.284, 23.115], [1.957, 4.033, 23.117], [2.183, 3.576, 17.587], [9.185, 5.194, 18.915], [7.209, 8.964, 21.297], [5.366, -0.293, 18.97], [7.396, 6.379, 19.066], [5.496, 7.256, 19.36], [5.452, 1.228, 23.066], [8.649, 4.666, 15.962], [1.955, 6.476, 23.055], [0.157, 6.568, 18.956], [5.456, 6.478, 23.058], [3.705, 5.183, 22.686], [6.896, 6.052, 15.951], [3.703, 3.71, 21.298], [8.954, 9.282, 23.118], [8.958, 1.226, 23.066], [3.733, 1.341, 15.586], [8.949, 7.706, 19.519], [5.316, 9.081, 16.962], [1.954, 1.223, 23.068], [1.849, 9.0, 17.497], [5.454, 4.037, 23.112], [3.75, 0.905, 19.017], [3.817, 4.696, 18.286], [2.014, 2.443, 19.396], [1.954, 2.593, 21.593], [0.206, 6.435, 21.102], [3.707, 6.436, 21.102], [1.959, 9.281, 23.113], [3.878, 2.197, 17.491], [8.959, 6.476, 23.06], [9.096, 0.001, 18.836], [1.307, 5.401, 17.766], [0.206, 1.183, 21.111], [1.946, 7.572, 19.436], [7.57, 7.377, 17.358], [8.954, 2.595, 21.592], [3.683, 6.515, 18.926], [3.704, 1.184, 21.11], [5.459, 7.847, 21.584], [6.866, 4.824, 18.012], [3.709, -0.07, 22.693], [3.711, 8.963, 21.299], [8.867, 2.414, 19.473], [7.146, 0.909, 18.923], [0.206, 3.71, 21.3], [4.209, 4.202, 14.558], [5.419, 3.546, 17.632], [3.975, 8.187, 13.715], [2.639, 3.258, 15.66], [0.472, 5.975, 15.174], [1.636, 8.626, 15.25], [8.257, 1.146, 14.71], [6.713, 0.985, 15.795], [7.496, 3.478, 13.674], [2.348, 0.478, 14.353], [5.314, 2.264, 14.994], [8.216, 9.05, 13.963], [1.308, 1.934, 12.017], [5.544, 4.715, 15.834], [5.158, -0.274, 15.348], [8.773, 8.91, 17.76]]}, "run_times": ["melt and quench of 2 cells with the learned potential PET-MAD, 64 runs (160 atoms): 2,010 to 4,848 s each on 4 vCPUs (AMD EPYC, Intel Xeon).", "r²SCAN relaxation, 128 runs (160 atoms): 110 to 1,041 s each on 16 vCPUs (AMD EPYC, Intel Xeon).", "HSE06 single point, 4 runs (160 atoms): 398 to 559 s each on 16 vCPUs (AMD EPYC)."]}